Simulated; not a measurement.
{"formula": "Er2HfS5", "space_group": "Pnma", "property": "point defect", "of": {"defect": "interstitial Hf"}, "method": {"name": "r²SCAN supercell at one k-point, searched from several starting structures in PBEsol, corrected for its size, and set against HSE06's band edges", "program": "VASP 6.6.1, with our DFT code for the band edges and the permittivity, and pydefect 0.10.1 for the correction"}, "notes": ["Charges from +4 to 0 were calculated, in a supercell of 64 atoms whose images lie 10.5 Å apart. There, at one mean-value k-point, away from Γ, VASP relaxed 15 defect structures with PBEsol, and then, with r²SCAN, the best at each charge that the defect held. A relaxation stops, often at its first step in the second functional, once it is predicted to gain under 4 meV more in the first or 8 meV in the second, and that gain is counted. One that runs out of steps may have up to 50 meV left. The size correction (after Kumagai and Oba) uses a static permittivity of 16.8 to 19.1 by axis.", "The remaining notes are on the crystal's structure and ground state.", "Er is calculated as trivalent, with its 4f electrons held in the core, so their moment and levels are left out. Its PAW file is pslibrary's, regenerated with an added f projector that was set by agreement with VASP.", "The gap in r²SCAN is typically 20 to 30% too narrow, by our tests.", "The ground state's values with spin–orbit coupling are our DFT code's without it, plus the changes that VASP finds in r²SCAN, since our DFT code can't add it with our PAW files that hold 4f electrons in the core."], "caution": "Some of these results are doubtful; see the notes after them.", "structure": {"cell": {"a": 11.498, "b": 7.657, "c": 7.207}, "sites": [["Er", "8d", 0.1793, 0.003, 0.0191], ["Hf", "4c", 0.4951, 0.25, 0.0757], ["S", "4c", 0.2078, 0.25, 0.3081], ["S", "4c", 0.3193, 0.25, 0.8299], ["S", "4c", 0.497, 0.25, 0.4485], ["S", "8d", 0.0956, 0.036, 0.6598]], "relaxed_in": "r²SCAN", "starting_structure": "a calculated one from the Materials Project"}, "values": {"host_band_gap_eV": 2.08, "stable_charges": [4, 3, 2, 1, 0], "further_charges_may_be_stable": true, "transition_levels": [{"charges": "+4/+3", "above_valence_band_eV": 0.94, "below_conduction_band_eV": 1.13}, {"charges": "+3/+2", "above_valence_band_eV": 1.17, "below_conduction_band_eV": 0.9}, {"charges": "+2/+1", "above_valence_band_eV": 1.6, "below_conduction_band_eV": 0.48}, {"charges": "+1/0", "above_valence_band_eV": null, "below_conduction_band_eV": null}], "formation_energy_with_fermi_level_at_valence_band_top_eV": {"+4": -0.94, "+3": 0.01, "+2": 1.18, "+1": 2.78, "0": null}, "formation_energy_with_fermi_level_in_mid_gap_eV": 3.12, "growth_for_these_energies": {"favours_the_defect": "most", "chemical_potentials_from_elements_at_0_K_eV": {"Hf": -1.56}, "in_equilibrium_with": ["the phases into which the crystal would decompose, in its place", "solid Er₂S₃ (structure by analogy)", "solid HfS₂ from the Materials Project", "solid ErHf₄S₈ (structure by analogy)"]}, "opposite_growth": {"chemical_potentials_from_elements_at_0_K_eV": {"Hf": -5.27}, "in_equilibrium_with": ["the phases into which the crystal would decompose, in its place", "solid HfS₂ from the Materials Project", "solid HfS₃ from the Materials Project"], "adds_to_formation_energy_eV": 3.71}, "unpaired_electrons": {"+4": 0, "+3": 1, "+2": null, "+1": 1}, "capture_of_a_carrier": {"charge_before": 4, "captures": "electron", "zero_phonon_line_eV": 1.13, "relaxation_energy_eV": 0.55, "mean_phonon_energy_meV": null, "huang_rhys_factor": null, "classical_barrier_to_nonradiative_capture_eV": null, "emission_peak_if_radiative_eV": 0.58, "emission_width_at_300_K_eV": 0.4}}, "ground_state": {"method": "r²SCAN", "program": "our DFT code", "energy_above_hull_meV_per_atom": 25, "magnetic_order_without_4f_moments": "none"}, "notes_on_the_results": {"notes": ["Aligned by the mean electrostatic potential, HSE06's valence-band top lies 0.35 eV below r²SCAN's, and its conduction-band bottom 0.12 eV above r²SCAN's, whose gap is 1.60 eV with the supercell's settings. These values leave out spin–orbit coupling, which narrows the ground state's gap by 0.05 eV. The 4f electrons of Er are held in the core, so any band edge, level or trapping that they would bring is left out. Unless it is said below, a deep level stays put while those edges move, so its depth changes by that edge's shift.", "The level (+1/0) isn't given: a further electron may well be held like the one before it, but this method can't show how deeply. It isn't known whether the defect can turn negative.", "At a charge of +4, it has 4 S at 2.27 to 2.41 Å. At a charge of +3, with one unpaired electron and 71% of the atoms' spin on one Hf and one Er, it has 6 S at 2.31 to 2.72 Å. At a charge of +2, with two unpaired electrons and 81% of the atoms' spin on two Hf and one Er, it has 6 S at 2.36 to 2.69 Å and 1 Er at 2.86 Å. At a charge of +1, with one unpaired electron and 54% of the atoms' spin on two Hf, it has 6 S at 2.35 to 2.83 Å.", "These energies put the crystal 25 meV per atom above its competing phases of other formulas, which is within the functional's error, so it is taken as level with them, which narrows the chemical potentials' range or fixes them. From its element at 0 K, whatever else that would form, it costs 1.56 eV less.", "At a charge of +4 the defect can capture an electron from the conduction-band bottom, which frees 1.13 eV. The atoms then rearrange, by 102.4 amu^½ Å in mass-weighted distance, and give 0.55 eV to phonons, so the emission peaks at 0.58 eV. Of that relaxation, 0.17 eV is the correction for the cell's size, mostly for the ions' polarisation beyond it. The motion and its forces are only those within the cell. An atom moves by 1.5 Å or more, so that distance is too long if a like site lies nearer. By the forces that set off that motion, the phonons' mean energy is 13 meV, and so the Huang–Rhys factor is 41. That makes the band 0.20 eV wide at half its height in the cold, and 0.40 eV at 300 K. The two states' parabolas cross 0.15 eV up, which is the classical barrier to capture without light. Any error in HSE06's gap passes into these energies. One pair of parabolas doesn't describe so long a move, so the phonons' energy, the Huang–Rhys factor and the barrier can't be trusted. In our tests in GaN, this method's emission peaks were 0.15 to 0.9 eV too low.", "Where Hf has a partly filled d or f shell, its levels are less sure, since r²SCAN misplaces such a shell. The spin isn't settled, since with no unpaired electrons the charge of +2 lies only about 0.01 eV higher than with two.", "These further numbers aren't settled. By r²SCAN's own states, at +4, +3, +2, +1 and 0, (+1/0) lies 0.11 eV inside the conduction band. A carrier in a wide orbital is counted from its band edge there, and moves with it from r²SCAN to HSE06. The energy of so spread an electron depends on the cell. At its one k-point, the perfect crystal's lowest empty level lies 0.18 eV above the conduction-band bottom.", "These numbers aren't settled, and are only for information. With the Fermi level at the valence-band top, the formation energy came out at 4.82 eV or less at a charge of 0. A bound isn't a run's energy, but that of the next charge with a weakly bound carrier added.", "With the Fermi level less than 0.24 eV above the valence-band top its energy is below zero, so it would form until it had pushed the Fermi level back.", "The size correction reaches 2.0 eV, so the energy at a charge of +4 is less sure. The charge +3 is stable by only 0.11 eV, which is within this method's error, so it may not be stable at all. Each charge's spin was chosen at a k-point that splits degenerate levels, and in PBEsol unless another came close there, so a higher one may be the true one. Only its likeliest places were calculated, so a lower one may have been missed. Only the nearest neighbours are listed, so longer bonds may be left out."], "on_the_method": {"known_error": "This sort of defect wasn't checked systematically, but donors' levels deeper than 0.1 eV were 0.4 eV from measured ones on average, and anion vacancies' 0.6 eV; formation energies were 0.5 eV off for Schottky and Frenkel pairs, nearly all in halides, and a like calculation of neutral oxygen vacancies was 0.8 eV off."}}, "run_times": {"this_property": ["Our DFT code, r²SCAN single point (32 atoms, 18 k-points): 33 s on 4 vCPUs (Intel Xeon).", "Our DFT code, HSE06 single point (32 atoms, 18 k-points): 3.0 min on 32 vCPUs (Intel Xeon).", "Our DFT code, r²SCAN single point with band energies (32 atoms, 32 k-points, bands at 4 k-points): 16 s on 16 vCPUs (AMD EPYC).", "Our DFT code, r²SCAN DFPT Γ-point phonons, permittivity and Born charges with their ground state (32 atoms, 24 k-points, 144-point k-mesh for the field's response in a reduced basis): 31 min on 16 vCPUs (AMD EPYC).", "pydefect, finite-size charge corrections, 20 runs: 2 to 4 s each on 4 vCPUs, summing to 54 s.", "Its runs, timed or not, include those on the perfect crystal, and any on an element, but not those behind its hull of competing phases."]}}